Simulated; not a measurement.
{"formula": "ZnIn2GeO6", "space_group": "R3", "property": "electronic permittivity and Born charges", "method": {"name": "HSE06 perturbation theory, with the ions held, on the structure from r²SCAN", "program": "dft", "known_error": "In our tests of HSE06 on 19 crystals without moments, the electronic permittivity was typically 2% from the measured one, and at worst 35% too low."}, "notes": ["The indices and the reflectance, at normal incidence, hold well below the gap and above the vibrations, and the polarisability is by Clausius and Mossotti's relation. A single permittivity is a mean over directions, and the single index and the reflectance follow from the mean electronic permittivity. The principal indices are listed lowest first, and the birefringence is their spread.", "Tensors have x along a and y in the plane of a and b, and a Born tensor is that of the atom at its site's listed position, with a row for each direction of the field. An element's sites are numbered in the structure's order.", "The structure's stability wasn't tested in HSE06.", "The remaining notes are on the crystal's structure and ground state.", "The gap of an oxide of Zn, Cd, In or tetravalent Sn in r²SCAN is often half the real one."], "structure": {"cell": {"a": 5.274, "c": 13.934}, "sites": [["Zn", "3a", 0, 0, 0], ["In", "3a", 0, 0, 0.2237], ["In", "3a", 0, 0, 0.7317], ["Ge", "3a", 0, 0, 0.5191], ["O", "9b", 0.0188, 0.726, 0.6114], ["O", "9b", 0.0468, 0.34, 0.1192]], "relaxed_in": "r²SCAN", "starting_structure": "a calculated one from the Alexandria database"}, "values": {"electronic_permittivity": 4.04, "refractive_index": 2.01, "principal_refractive_indices": [1.974, 2.028, 2.028], "birefringence": 0.054, "reflectance_below_the_gap": 0.113, "electronic_polarisability_Å3_per_formula_unit": 13.4, "electronic_permittivity_tensor": [[4.11, 0, 0], [0, 4.11, 0], [0, 0, 3.9]], "born_charges_e": [{"site": "Zn", "mean": 2.43, "tensor": [[2.46, 0, 0], [0, 2.46, 0], [0, 0, 2.38]]}, {"site": "In1", "mean": 3.33, "tensor": [[3.52, -0.14, 0], [0.14, 3.52, 0], [0, 0, 2.97]]}, {"site": "In2", "mean": 3.44, "tensor": [[3.37, 0.04, 0], [-0.04, 3.37, 0], [0, 0, 3.57]]}, {"site": "Ge", "mean": 4.07, "tensor": [[4.13, 0.18, 0], [-0.18, 4.13, 0], [0, 0, 3.95]]}, {"site": "O1", "mean": -2.21, "tensor": [[-2.09, 0.16, -0.34], [0.22, -2.34, -0.01], [-0.4, -0.1, -2.19]]}, {"site": "O2", "mean": -2.22, "tensor": [[-2.15, -0.11, -0.4], [-0.11, -2.4, -0.28], [-0.5, -0.35, -2.1]]}]}, "ground_state": {"method": "r²SCAN", "program": "dft", "energy_above_hull_meV_per_atom": 45, "magnetic_order": "none"}, "run_times": {"this_property": ["HSE06 single point (10 atoms, 50 k-points): 10 s on 16 vCPUs (Intel Xeon).", "HSE06 DFPT permittivity and Born charges with their ground state (10 atoms, 50 k-points, further k-points of its own for the field's response): 95 s on 16 vCPUs (Intel Xeon).", "Together these used 28 vCPU-minutes."]}}